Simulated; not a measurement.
{"formula": "MgTe", "space_group": "Cmcm", "property": "band gap", "method": {"name": "HSE06, without phonons or spin–orbit coupling, but for the values that name the coupling", "program": "dft", "known_error": "In our tests on 150 semiconductors to which it gave 1 to 4 eV, HSE06 missed the measured gap by 0.3 eV on average, and was up to about 1 eV too narrow in ionic ones."}, "notes": ["HSE06's band edges were sought on its k-mesh, at points where the ground state's bands lie at or near their edges, and where its own levels pointed to a narrower gap. So a place that symmetry doesn't fix is usually taken from those bands, and is only rough.", "The change that spin–orbit coupling makes to the gap is from HSE06 made self-consistent with it.", "In our tests on 16 gaps under 4 eV, HSE06 with the coupling was 0.2 eV narrower than measured on average, and it can be 1 eV narrower in an ionic crystal.", "Coordinates of k are in the reciprocal axes of the conventional cell."], "caution": "The crystal's structure or ground state is in some doubt; see the notes after the results.", "structure": {"cell": {"a": 4.657, "b": 13.435, "c": 4.7}, "sites": [["Mg", "4c", 0, 0.2489, 0.25], ["Te", "4c", 0, 0.8677, 0.25]], "relaxed_in": "r²SCAN+rVV10", "starting_structure": "a calculated one from the Open Quantum Materials Database"}, "values": {"band_gap_eV": 3.19, "gap_type": "indirect", "valence_top_at": "near k = (0.22, 0, 0)", "conduction_bottom_at": "Γ", "least_direct_gap_eV": 3.3, "least_direct_gap_at": "near k = (0.11, 0, 0)", "band_gap_with_spin_orbit_eV": 3.06, "least_direct_gap_with_spin_orbit_eV": 3.12}, "measured": ["Measured on MgTe (phase not stated): band gap 3.5 eV (approximate).", "Measured on MgTe (F-43m): band gap 3.5 eV (quoted in the Experimental column of Table 1).", "Measured on MgTe (F-43m): band gap 3.6 eV.", "Measured on MgTe (F-43m): band gap 3.67 eV (2 K)."], "ground_state": {"method": "r²SCAN+rVV10", "program": "dft", "energy_above_hull_meV_per_atom": 133, "band_gap_eV": 2.91, "band_gap_with_spin_orbit_eV": 2.8, "magnetic_order": "none"}, "notes_on_the_results": {"notes": ["At their nearest, the two edges' k-points lie 0.29 Å⁻¹ apart.", "The remaining notes are on the crystal's structure and ground state.", "The crystal lies 133 meV per atom above another structure of this formula, a measured one (COD 1538744) in space group P6_3mc."]}, "run_times": {"this_property": ["HSE06 single point with band energies, 2 runs (4 atoms): 4 s (36 k-points, bands at 3 k-points) and 10 s (75 k-points, bands at 9 k-points) on 16 vCPUs.", "HSE06+SOC single point with band energies (4 atoms, 36 k-points, bands at 3 k-points): 16 s on 16 vCPUs (AMD EPYC).", "Together these used 8.0 vCPU-minutes."]}}